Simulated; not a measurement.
{"material": "amorphous SiO₂/largely crystalline HfO₂ with an oxide layer of 75% Pa and 25% Nb", "family": "dipole layers between amorphous silica and largely crystalline hafnia", "design": {"dopant": "Nb", "codopant": "Pa", "share": 75}, "added_cations_1e14_per_cm2": {"Nb": 1.81, "Pa": 5.44}, "method": "Learned potentials made this structure. NEP89 quenched the two films, and PET-MAD relaxed them, and then, with every mass set to 25 u, melted the middle of the stack at 5000 K, held it at 3200 K for 4.5 ps, cooled it to 1400 K in 9 ps and then to 100 K, and relaxed it. r²SCAN at 500 eV (PAW, Γ point, dipole correction) then relaxed it for up to 12 steps, towards 0.12 eV/Å. Atoms tagged 0 stayed where the potentials put them, and those tagged 2 moved as one body. The undoped stacks' and crystalline oxides' values were calculated beforehand in the DFT code, with the same PAW files. A threshold shift is the vacuum step of a blank, which is the same stack with a layer of HfO₂, less this stack's.", "check_against_measurements": "This method missed its check: for six elements, differences between mean shifts were 0.32 V off, where 0.25 was allowed and predicting no change gives 0.44. That supports a large change's direction, and not its size. The other quantities are unchecked. No measured shift was compared for Nb. No measured shift was compared for Pa.", "limits": "There is no silicon channel, gate metal or fixed charge, and the layer was put at the interface by hand. The potentials have no explicit long-range electrostatics. PET-MAD's energies favour large dipoles more than r²SCAN's do, so it probably exaggerates differences between layers. The slab's free faces can set its gap. The melt's height is fixed by an assumed volume for each oxide, which the added thickness mostly repeats.", "note": "This is one small glass. Its step scatters from glass to glass by 0.6 to 1.2 V, depending on the layer, so only the mean of many is a prediction. A state's shares are as the DFT code divides it among the atoms, and another division would give other shares.", "zero_of_the_shifts": "The blank only adds HfO₂ to HfO₂, which should shift nothing, yet its vacuum step lies 0.26 ± 0.05 V from that of the stack with no layer, for an unknown cause. So the zero of these shifts is unsure by about that much, and those from the blank were mostly more negative than the measured ones. This layer's mean shift is negative from the blank and positive from the stack with no layer, so the calculation doesn't show which way it moves a threshold.", "threshold_shift_of_all_cells_V": {"mean": -0.155, "standard_error": 0.06, "cells": 128, "mean_from_the_stack_with_no_layer": 0.11}, "r2SCAN": {"vacuum_step_hafnia_less_silica_eV": -1.774, "slab_gap_eV": 3.022, "highest_filled_state_shares": {"O": 0.92, "Si": 0.02, "Hf": 0.01, "Pa": 0.05, "Nb": 0.0}, "lowest_empty_state_shares": {"O": 0.12, "Si": 0.0, "Hf": 0.01, "Pa": 0.83, "Nb": 0.04}, "threshold_shift_V": 0.422, "largest_force_left_eV_per_angstrom": 0.556, "dopants": {"Nb": {"effective_coordination_number": 4.54, "oxygen_bond_angstrom": 1.91, "share_of_its_oxygens_on_Si": 0.0, "share_of_its_oxygens_on_Hf": 0.7}, "Pa": {"effective_coordination_number": 5.27, "oxygen_bond_angstrom": 2.164, "share_of_its_oxygens_on_Si": 0.21, "share_of_its_oxygens_on_Hf": 0.57}}, "Si_O_Si_bridges": 44, "oxygens_on_one_Si": 8, "O_O_bonds": 0}, "structure_from_the_learned_potentials": {"cell_angstrom": [10.5, 10.5, 30.0], "elements": "O O O O Si O O Si O Si O Si O O O O O Si Si O O Si Si Si O Si O O O Si O O O Si Si O O O Si O Si O O Si O Si O O Si O O O O O Si O O O O O O Si O Si Si O O O Si O O Si O O Hf O O O O O Hf O Hf Hf O O O Hf Hf O Hf Hf O O Hf Hf O O O O O O O O O Hf O O Hf Hf O O O O O O O Hf O O O Hf Hf Hf O Hf Hf O O O Hf O O O Hf O O O Hf O Hf O Hf O Pa O Pa O O O Nb O O O Pa O O Nb Pa O O O O Pa O Pa O O O O O O", "tags": "1110101011001110101010100111111101010000011100000000000110011100111100011122121222121121222221111111221212212122121121211121112222122112211121221111111111111111111111111111", "positions_angstrom": [[4.39, 5.078, 12.11], [7.706, 8.33, 9.822], [9.716, 2.473, 12.234], [5.884, 2.443, 5.745], [0.638, 1.862, 11.752], [0.564, 1.267, 5.66], [7.092, 2.096, 12.467], [8.22, 1.629, 8.545], [8.791, 6.029, 9.617], [4.516, 4.986, 10.508], [4.979, 0.571, 7.51], [3.121, 4.092, 7.928], [6.316, 9.054, 11.926], [0.561, 9.321, 9.95], [0.63, 8.137, 12.272], [8.508, 2.124, 5.505], [0.702, 0.277, 12.155], [9.2, 8.319, 6.122], [1.561, 8.208, 9.291], [8.0, 7.351, 5.516], [5.591, 0.882, 10.098], [5.835, 0.018, 8.763], [7.716, 8.45, 11.435], [1.862, 1.843, 9.022], [3.276, 1.653, 5.876], [4.486, 7.753, 9.283], [8.331, 2.024, 10.09], [3.328, 4.857, 9.373], [10.214, 5.608, 11.8], [0.958, 6.636, 11.716], [7.972, 4.304, 11.429], [1.221, 6.814, 10.086], [7.012, 6.582, 7.793], [8.725, 5.7, 11.212], [3.934, 6.487, 6.415], [3.112, 8.461, 9.835], [9.583, 1.3, 7.742], [5.411, 6.386, 5.72], [4.66, 1.943, 6.695], [0.157, 7.94, 5.473], [6.974, 6.236, 6.192], [4.044, 5.908, 20.546], [3.204, 1.826, 9.915], [8.267, 2.717, 11.551], [1.915, 0.639, 7.931], [9.534, 1.0, 6.138], [1.792, 3.168, 8.06], [2.84, 7.321, 5.556], [8.152, 7.243, 8.753], [7.395, 0.229, 8.357], [2.162, 9.77, 5.67], [4.149, 7.168, 7.856], [7.429, 4.682, 5.874], [3.195, 5.057, 6.64], [1.643, 8.293, 6.053], [4.397, 1.498, 12.245], [5.104, 6.514, 10.161], [9.048, 9.944, 5.871], [7.467, 2.858, 7.787], [8.955, 9.464, 11.728], [5.225, 3.496, 10.429], [6.66, 1.799, 14.009], [4.41, 3.12, 7.784], [1.981, 0.748, 6.285], [4.601, 2.01, 10.714], [0.679, 1.907, 10.115], [5.465, 8.994, 9.045], [2.064, 6.098, 12.716], [7.337, 3.072, 6.179], [9.196, 7.953, 7.725], [1.437, 8.235, 7.65], [0.065, 9.443, 11.518], [5.705, 7.992, 19.051], [0.334, 8.596, 20.943], [2.084, 0.517, 24.099], [0.332, 6.916, 24.523], [3.202, 4.338, 14.932], [2.088, 9.764, 22.515], [1.857, 6.581, 19.653], [5.585, 9.771, 22.511], [9.083, 0.518, 24.097], [5.585, 7.244, 22.712], [8.886, 4.44, 20.375], [5.584, 0.521, 24.096], [7.132, 4.24, 16.548], [0.102, 0.818, 20.514], [5.584, 1.994, 22.706], [7.66, 7.241, 19.003], [7.336, 8.358, 22.995], [7.335, 4.475, 24.468], [5.584, 5.77, 24.1], [0.336, 3.103, 22.997], [3.836, 4.474, 24.472], [9.477, 6.025, 19.173], [0.674, 2.173, 19.094], [2.297, 4.726, 20.484], [6.188, 0.238, 14.227], [3.826, 8.821, 20.878], [3.175, 0.15, 14.122], [8.77, 4.769, 14.626], [0.335, 4.473, 24.468], [9.085, 7.239, 22.702], [5.215, 0.477, 19.113], [7.338, 6.918, 24.522], [7.225, 3.238, 20.873], [7.335, 3.108, 22.994], [2.085, 7.236, 22.709], [7.503, 8.47, 20.869], [3.833, 8.356, 22.999], [9.279, 9.781, 20.307], [7.335, 9.725, 24.47], [0.333, 9.723, 24.466], [8.896, 2.935, 18.973], [2.085, 1.986, 22.708], [7.174, 5.658, 20.223], [7.491, 0.496, 20.353], [3.832, 6.916, 24.527], [3.833, 7.112, 18.884], [9.086, 1.989, 22.708], [8.046, 1.874, 14.852], [0.33, 3.642, 20.817], [3.756, 5.934, 13.706], [3.834, 3.107, 22.997], [5.728, 9.556, 20.378], [4.956, 5.359, 18.267], [1.944, 9.753, 20.231], [2.084, 5.767, 24.101], [5.584, 4.522, 22.513], [3.834, 1.666, 24.523], [3.836, 9.725, 24.472], [3.736, 0.254, 17.626], [7.334, 1.668, 24.521], [9.082, 9.767, 22.512], [3.796, 3.384, 20.857], [5.484, 4.467, 20.244], [9.086, 4.516, 22.511], [0.334, 1.664, 24.526], [7.275, 8.037, 14.745], [7.413, 6.067, 15.307], [9.25, 9.979, 15.798], [9.084, 5.769, 24.094], [0.344, 7.947, 16.608], [0.336, 8.353, 22.994], [2.087, 4.515, 22.516], [5.081, 3.993, 16.524], [5.234, 9.695, 16.654], [9.404, 3.119, 15.825], [0.014, 4.629, 16.674], [4.17, 7.933, 13.604], [7.562, 6.985, 17.054], [0.33, 9.848, 16.907], [2.005, 10.415, 16.441], [3.762, 2.089, 16.601], [1.718, 3.965, 18.721], [0.842, 6.215, 17.761], [5.467, 5.681, 15.026], [0.796, 2.418, 14.981], [7.18, 1.844, 19.042], [4.613, 9.812, 12.939], [1.855, 2.604, 12.489], [5.519, 2.759, 14.644], [7.954, 6.923, 11.986], [5.755, 3.04, 18.728], [2.781, 2.246, 14.421], [10.42, 1.47, 17.397], [7.241, 9.516, 16.194], [3.02, 9.019, 18.564], [2.374, 0.999, 19.187], [2.817, 6.491, 17.208], [0.405, 9.585, 18.76], [7.408, 1.046, 17.432], [8.418, 9.06, 18.542]]}, "structure_after_r2SCAN": {"cell_angstrom": [10.5, 10.5, 30.0], "elements": "O O O O Si O O Si O Si O Si O O O O O Si Si O O Si Si Si O Si O O O Si O O O Si Si O O O Si O Si O O Si O Si O O Si O O O O O Si O O O O O O Si O Si Si O O O Si O O Si O O Hf O O O O O Hf O Hf Hf O O O Hf Hf O Hf Hf O O Hf Hf O O O O O O O O O Hf O O Hf Hf O O O O O O O Hf O O O Hf Hf Hf O Hf Hf O O O Hf O O O Hf O O O Hf O Hf O Hf O Pa O Pa O O O Nb O O O Pa O O Nb Pa O O O O Pa O Pa O O O O O O", "tags": "1110101011001110101010100111111101010000011100000000000110011100111100011122121222121121222221111111221212212122121121211121112222122112211121221111111111111111111111111111", "positions_angstrom": [[4.276, 5.201, 12.092], [7.656, 8.338, 9.79], [9.708, 2.596, 12.171], [5.884, 2.443, 5.745], [0.591, 1.872, 11.744], [0.564, 1.267, 5.66], [7.066, 2.202, 12.4], [8.22, 1.629, 8.545], [8.779, 6.064, 9.652], [4.476, 5.016, 10.504], [4.979, 0.571, 7.51], [3.121, 4.092, 7.928], [6.255, 9.165, 11.874], [0.538, 9.355, 9.943], [0.435, 8.158, 12.263], [8.508, 2.124, 5.505], [0.576, 0.301, 12.178], [9.2, 8.319, 6.122], [1.525, 8.217, 9.289], [8.0, 7.351, 5.516], [5.654, 0.986, 10.021], [5.835, 0.018, 8.763], [7.641, 8.528, 11.386], [1.862, 1.843, 9.022], [3.276, 1.653, 5.876], [4.456, 7.761, 9.285], [8.351, 2.067, 10.072], [3.302, 4.872, 9.366], [10.122, 5.619, 11.83], [0.829, 6.68, 11.714], [7.882, 4.378, 11.426], [1.124, 6.842, 10.099], [7.012, 6.582, 7.793], [8.645, 5.77, 11.242], [3.934, 6.487, 6.415], [3.066, 8.421, 9.826], [9.583, 1.3, 7.742], [5.411, 6.386, 5.72], [4.66, 1.943, 6.695], [0.157, 7.94, 5.473], [6.974, 6.236, 6.192], [3.889, 6.344, 20.352], [3.195, 1.82, 9.927], [8.255, 2.804, 11.493], [1.915, 0.639, 7.931], [9.534, 1.0, 6.138], [1.792, 3.168, 8.06], [2.84, 7.321, 5.556], [8.152, 7.243, 8.753], [7.395, 0.229, 8.357], [2.162, 9.77, 5.67], [4.149, 7.168, 7.856], [7.429, 4.682, 5.874], [3.195, 5.057, 6.64], [1.643, 8.293, 6.053], [4.452, 1.375, 12.199], [5.108, 6.519, 10.138], [9.048, 9.944, 5.871], [7.467, 2.858, 7.787], [8.863, 9.559, 11.656], [5.158, 3.521, 10.51], [6.775, 2.239, 13.988], [4.41, 3.12, 7.784], [1.981, 0.748, 6.285], [4.603, 1.992, 10.708], [0.685, 1.913, 10.12], [5.417, 9.019, 9.072], [1.915, 6.161, 12.745], [7.337, 3.072, 6.179], [9.196, 7.953, 7.725], [1.437, 8.235, 7.65], [-0.025, 9.482, 11.481], [5.542, 8.454, 18.855], [0.157, 9.008, 20.746], [1.923, 0.955, 23.905], [0.171, 7.354, 24.33], [3.242, 4.558, 14.944], [1.926, 10.202, 22.321], [1.709, 7.016, 19.445], [5.424, 10.209, 22.318], [8.922, 0.956, 23.903], [5.424, 7.682, 22.518], [8.744, 4.946, 20.191], [5.423, 0.959, 23.902], [7.134, 4.783, 16.408], [-0.029, 1.19, 20.32], [5.423, 2.432, 22.512], [7.491, 7.677, 18.884], [7.174, 8.796, 22.801], [7.174, 4.914, 24.275], [5.423, 6.208, 23.906], [0.175, 3.542, 22.803], [3.674, 4.913, 24.278], [9.302, 6.612, 19.121], [0.586, 2.615, 18.993], [2.144, 5.154, 20.283], [6.429, 0.697, 14.395], [3.66, 9.261, 20.663], [3.469, 0.493, 14.364], [8.813, 5.553, 14.587], [0.173, 4.912, 24.275], [8.924, 7.677, 22.509], [5.028, 0.889, 18.935], [7.176, 7.356, 24.328], [7.094, 3.684, 20.682], [7.174, 3.546, 22.801], [1.923, 7.674, 22.515], [7.345, 8.907, 20.675], [3.672, 8.794, 22.805], [9.121, 10.217, 20.141], [7.174, 10.164, 24.276], [0.172, 10.161, 24.272], [8.743, 3.467, 18.757], [1.923, 2.425, 22.514], [6.988, 6.1, 20.056], [7.334, 0.962, 20.162], [3.671, 7.354, 24.333], [3.704, 7.498, 18.662], [8.924, 2.428, 22.514], [8.186, 2.62, 14.67], [0.166, 4.075, 20.615], [3.633, 6.132, 13.63], [3.673, 3.545, 22.803], [5.556, 10.001, 20.194], [4.833, 5.81, 18.076], [1.779, 10.125, 20.032], [1.923, 6.205, 23.907], [5.423, 4.96, 22.32], [3.673, 2.105, 24.329], [3.675, 10.163, 24.278], [3.626, 0.624, 17.457], [7.172, 2.106, 24.327], [8.921, 10.205, 22.318], [3.66, 3.817, 20.692], [5.313, 4.9, 20.06], [8.924, 4.954, 22.317], [0.173, 2.103, 24.333], [6.779, 8.563, 14.61], [7.252, 6.623, 15.145], [9.064, 10.513, 15.691], [8.923, 6.208, 23.901], [0.309, 8.613, 16.225], [0.174, 8.791, 22.8], [1.926, 4.954, 22.322], [5.045, 4.36, 16.36], [5.049, 10.035, 16.479], [9.32, 3.896, 15.809], [-0.132, 5.322, 16.843], [3.962, 8.125, 13.485], [7.549, 7.55, 16.883], [0.166, 10.494, 16.704], [1.805, 11.181, 16.176], [3.768, 2.457, 16.521], [1.757, 4.211, 18.62], [0.625, 7.103, 17.602], [5.351, 6.058, 14.941], [0.7, 3.111, 15.055], [7.098, 2.348, 18.889], [4.878, 9.957, 13.274], [1.808, 2.529, 12.573], [5.582, 3.16, 14.569], [7.875, 7.014, 12.008], [5.634, 3.49, 18.543], [2.578, 2.432, 14.555], [10.235, 1.905, 17.349], [7.115, 9.937, 16.241], [2.815, 9.408, 18.313], [2.209, 1.347, 19.009], [2.582, 6.995, 17.02], [0.234, 9.866, 18.494], [7.222, 1.56, 17.256], [8.197, 9.567, 18.381]]}, "run_times": ["melt and quench of 2 cells with the learned potential PET-MAD, 64 runs (172 atoms): 2,257 to 5,533 s each on 4 vCPUs (AMD EPYC, Intel Xeon).", "r²SCAN relaxation, 128 runs (172 atoms): 308 to 2,374 s each on 16 vCPUs (AMD EPYC, Intel Xeon).", "HSE06 single point, 4 runs (172 atoms): 555 to 691 s each on 16 vCPUs (AMD EPYC)."]}